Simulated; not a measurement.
{"formula": "NbCoRh2", "space_group": "P4/mmm", "property": "plasma frequency and Fermi velocity", "method": {"name": "r²SCAN", "program": "The DFT code and BoltzTraP2 26.3.1", "known_error": "In our tests on 28 metals, its plasma frequencies missed the measured ones by 13% in the median and were mostly too high, most of all in the magnets Fe and FeSn, at 1.7 and 2.6 times the measured."}, "notes": ["BoltzTraP2 interpolated the bands from 1092 irreducible k-points. The sums over the Fermi surface are at 300 K, without spin–orbit coupling, averaged over magnetic domains. The plasma frequency is Drude's, unscreened. All electrons are taken to have one mean free path λ, which isn't calculated. Correlations that make electrons heavier are left out.", "These are the figures of the magnetic order that is given, and can change much with that order.", "The remaining notes are on the crystal's structure and ground state.", "r²SCAN puts the magnetic metals Cr, Fe and Co too low in energy beside many of their compounds, so one that has been made can seem unstable, most of all where that element is among its competing phases.", "r²SCAN can give a metal moments that are too large, or that the real one lacks, and can choose the wrong order."], "caution": "The crystal's structure or ground state is in some doubt; see the notes after the results.", "values": {"plasma_frequency_eV": 3.93, "rms_fermi_velocity_1e5_m_per_s": 4.7, "resistivity_times_mean_free_path_1e-16_ohm_m2": 16.9, "lowest_plasma_frequency_eV": 3.72, "highest_plasma_frequency_eV": 4.3, "resistivity_times_mean_free_path_along_best_axis_1e-16_ohm_m2": 13.3, "resistivity_times_mean_free_path_along_worst_axis_1e-16_ohm_m2": 19.4}, "structure": {"cell": {"a": 3.86, "c": 3.725}, "sites": [["Nb", "1a", 0, 0, 0], ["Co", "1c", 0.5, 0.5, 0], ["Rh", "2e", 0, 0.5, 0.5]], "relaxed_in": "r²SCAN", "starting_structure": "a calculated one from the Alexandria database"}, "ground_state": {"method": "r²SCAN", "program": "dft", "energy_above_hull_meV_per_atom": 14, "magnetic_order": "antiferromagnetic", "kind_of_order_is_decided_in_this_method": false}, "notes_on_the_results": {"notes": ["The plasma frequency is 3.72 eV in the ab plane and 4.30 along c, with a root mean square of 3.93. On their own k-mesh, these sums have 0.37 states per eV and atom at the Fermi level.", "The resistivity times λ is 19.4 × 10⁻¹⁶ Ω m² in the ab plane and 13.3 along c, with a harmonic mean of 16.9.", "The remaining notes are on the crystal's structure and ground state.", "The magnetic order is undecided, since the lowest states are too close to rank with confidence.", "In its magnetic order, a distortion strains the crystal by up to 0.4%, which is averaged out in the structure that is given."]}, "run_times": {"this_property": ["r²SCAN single point with band energies, 14 runs (16 atoms, 936 k-points, spin-polarised): from 46 s (bands at 160 k-points) to 3.2 min (bands at 273 k-points) on 16 vCPUs, summing to 28 min.", "BoltzTraP2, band interpolation and Boltzmann transport, 4 runs (16 atoms, 32 bands): from 6 s (75 irreducible k-points) to 16 s (1,092 irreducible k-points) on 4 vCPUs (Intel Xeon), summing to 40 s.", "Together these used 7.6 vCPU-hours."]}}